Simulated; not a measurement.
{"formula": "W2MoSe2S4", "space_group": "P-6m2", "property": "point defect", "of": {"defect": "S vacancy", "site": ["S", "2h", "1/3", "2/3", 0.4058]}, "method": {"name": "r²SCAN+rVV10 supercell at one k-point, searched from several starting structures in PBEsol, corrected for its size, and set against HSE06's band edges", "program": "VASP 6.6.1, with our DFT code for the band edges and the permittivity, and pydefect 0.10.1 for the correction", "known_error": "Seven anion vacancies' levels were 0.6 eV from measured ones on average; formation energies were 0.5 eV off for Schottky and Frenkel pairs, nearly all in halides, and a like calculation of neutral oxygen vacancies was 0.8 eV off."}, "notes": ["The remaining notes are on the crystal's structure and ground state.", "The gap in r²SCAN+rVV10 is typically 20 to 30% too narrow, by our tests."], "caution": "Some of these results are doubtful; see the notes after them.", "values": {"host_band_gap_eV": 1.48, "stable_charges": [0, -1, -2], "further_charges_may_be_stable": true, "transition_levels": [{"charges": "0/-1", "above_valence_band_eV": 1.2, "below_conduction_band_eV": 0.28}, {"charges": "-1/-2", "above_valence_band_eV": 1.32, "below_conduction_band_eV": 0.16}], "formation_energy_with_fermi_level_at_valence_band_top_eV": {"0": 2.12, "-1": 3.32, "-2": 4.64}, "formation_energy_with_fermi_level_in_mid_gap_eV": 2.12, "growth_for_these_energies": {"favours_the_defect": "most", "chemical_potentials_from_elements_at_0_K_eV": {"S": -1.38}, "in_equilibrium_with": ["the phases into which the crystal would decompose, in its place", "elemental W", "solid WS₂ from the Materials Project"]}, "opposite_growth": {"chemical_potentials_from_elements_at_0_K_eV": {"S": -0.36}, "in_equilibrium_with": ["the phases into which the crystal would decompose, in its place", "elemental Se", "solid MoSe₂ from the Materials Project", "solid MoS₂ from the Materials Project"], "adds_to_formation_energy_eV": 1.02}, "unpaired_electrons": {"0": 0, "-1": 1, "-2": 0}, "capture_of_a_carrier": {"charge_before": -1, "captures": "hole", "zero_phonon_line_eV": 1.2, "relaxation_energy_eV": 0.06, "mean_phonon_energy_meV": null, "huang_rhys_factor": null, "classical_barrier_to_nonradiative_capture_eV": null, "emission_peak_if_radiative_eV": 1.14, "emission_width_at_300_K_eV": 0.13}}, "structure": {"cell": {"a": 3.21, "c": 19.655}, "sites": [["W", "2g", 0, 0, 0.327], ["Mo", "1c", "1/3", "2/3", 0], ["Se", "2g", 0, 0, 0.086], ["S", "2h", "1/3", "2/3", 0.2481], ["S", "2h", "1/3", "2/3", 0.4058]], "relaxed_in": "r²SCAN+rVV10", "starting_structure": "a calculated one from the Alexandria database"}, "ground_state": {"method": "r²SCAN+rVV10", "program": "our DFT code", "energy_above_hull_meV_per_atom": 20, "magnetic_order": "none"}, "notes_on_the_results": {"notes": ["Charges from +2 to −2 were calculated, in a supercell of 81 atoms whose images lie 9.6 Å apart. There, at one mean-value k-point, away from Γ, VASP relaxed ten defect structures with PBEsol, and then, with r²SCAN+rVV10, the best at each charge that the defect held. A relaxation stops, often at its first step in the second functional, once it is predicted to gain under 4 meV more in the first or 8 meV in the second, and that gain is counted. One that runs out of steps may have up to 50 meV left. The size correction (after Kumagai and Oba) uses a static permittivity of 5.1 to 14.0 by axis. Of two sites it is on the one that is lowest at a charge of +2, by 0.05 eV in PBEsol. Its other charges were started only there, and on another site its levels may differ.", "Aligned by the mean electrostatic potential, HSE06's valence-band top lies 0.23 eV below r²SCAN+rVV10's, and its conduction-band bottom 0.12 eV above r²SCAN+rVV10's, whose gap is 1.13 eV with the supercell's settings. These values leave out spin–orbit coupling, which narrows the ground state's gap by 0.05 eV. Unless it is said below, a deep level stays put while those edges move, so its depth changes by that edge's shift.", "At a charge of 0, its 3 nearest W (at first 2.42 Å away) move about 0.05 Å inwards. At a charge of −1, with one unpaired electron and 79% of the atoms' spin on two W, its 3 nearest W (at first 2.42 Å away) move by under 0.05 Å on average. At a charge of −2, its 3 nearest W (at first 2.42 Å away) move by under 0.05 Å on average.", "These energies put the crystal 20 meV per atom above its competing phases of other formulas, which is within the functional's error, so it is taken as level with them, which narrows the chemical potentials' range or fixes them.", "At a charge of −1 the defect can capture a hole from the valence-band top, which frees 1.20 eV. The atoms then move, by 1.4 amu^½ Å in mass-weighted distance, and give 0.06 eV to phonons, so the emission peaks at 1.14 eV. They relax too little within the cell for the phonons' energy to be told from noise, but by a classical estimate the band is 0.13 eV wide at half its height at 300 K. As it came, that energy is 23 meV, for a Huang–Rhys factor of 2.7, which is only for information. The two states' parabolas cross 5.2 eV up, which is the classical barrier to capture without light. Any error in HSE06's gap passes into these energies. With so little relaxation the barrier can't be told from noise either. In our tests in GaN, this method's emission peaks were 0.15 to 0.9 eV too low.", "That near the conduction-band bottom, and at so high a charge, (−1/−2) may not lie in the gap at all, given the error of the correction for the cell's size.", "With the Fermi level at the valence-band top, Se on S's site and a distant vacancy of Se together cost 0.5 eV less, so there this vacancy may turn into such a pair.", "The charge −1 is stable by only 0.06 eV, which is within this method's error, so it may not be stable at all."]}, "run_times": {"this_property": ["Our DFT code, r²SCAN single point, 2 runs (9 atoms): 16 s (98 k-points) and 18 s (288 k-points) on 4 vCPUs (AMD EPYC).", "Our DFT code, r²SCAN single point with band energies, 3 runs (9 atoms, 98 k-points): from 13 s (bands at 28 k-points) to 22 s (bands at 67 k-points) on 4 vCPUs (AMD EPYC), summing to 48 s.", "Our DFT code, HSE06 single point with band energies (9 atoms, 162 k-points, bands at 1 k-point): 62 s on 16 vCPUs (Intel Xeon).", "Our DFT code, r²SCAN single point with band energies (9 atoms, 162 k-points, bands at 4 k-points): 8 s on 4 vCPUs (Intel Xeon).", "Our DFT code, r²SCAN DFPT Γ-point phonons, permittivity and Born charges with their ground state (9 atoms, 200 k-points, further k-points of its own for the field's response): 52 s on 16 vCPUs (Intel Xeon).", "pydefect, finite-size charge corrections, 11 runs: 2 to 4 s each on 4 vCPUs, summing to 27 s.", "Its runs, timed or not, include those on the perfect crystal, and any on an element, but not those behind its hull of competing phases."]}}